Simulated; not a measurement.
{"formula": "Ba3SnTeS4", "space_group": "Cmcm", "property": "Seebeck coefficient against doping and temperature", "of": {"carriers": "electrons"}, "method": {"name": "Boltzmann equation at a constant relaxation time, on HSE06's bands with spin–orbit coupling, as our own script fitted them to its levels and r²SCAN's", "program": "The DFT code and BoltzTraP2 26.3.1", "known_error": "In our only tests with gaps over 1 eV in r²SCAN, on three oxides and TiCoSb, whose gaps reach 2.2 eV, it fell short of all 14 measured coefficients, typically by a third. Our checks add no k-points between the lines that a note describes, so a value can occasionally be off by several times what they show, above all where many bands cross near an edge, as in a supercell."}, "notes": ["Each mass is that of one parabolic band with as many electrons and the same conductivity or Seebeck coefficient.", "The values without an axis are for grains of all orientations side by side.", "While one sign of carrier conducts, the coefficient depends on how the relaxation time changes with energy, and not on its length. The second set of values has scattering in proportion to the density of states, which in doped crystals missed measurements by more, nearly always falling short, and sometimes had the wrong sign.", "The highest power factor is sought among the dopings of 10¹⁷ to 10²¹ per cm³ that give the coefficient the carriers' own sign, and leave the Fermi level within 0.5 eV of the gap.", "Doping only moves the Fermi level in the static crystal's bands, which is crude at 10²¹ per cm³. Phonon drag and polarons are left out, and whether the crystal can be so doped or so heated isn't calculated.", "The remaining notes are on the crystal's structure and ground state.", "The gap in r²SCAN+rVV10 is typically 20 to 30% too narrow, by our tests.", "With spin–orbit coupling a gap in r²SCAN+rVV10 is usually too narrow, so it needn't be nearer the real one than the gap without."], "structure": {"cell": {"a": 6.968, "b": 16.442, "c": 9.795}, "sites": [["Ba", "4c", 0, 0.0498, 0.25], ["Ba", "8f", 0, 0.3456, 0.0164], ["Sn", "4c", 0, 0.8162, 0.25], ["Te", "4c", 0, 0.504, 0.25], ["S", "8f", 0, 0.1068, 0.5475], ["S", "8g", 0.2264, 0.2313, 0.25]], "relaxed_in": "r²SCAN+rVV10", "starting_structure": "a calculated one from the Open Quantum Materials Database"}, "values": {"net_doping_per_cm3": [1e+18, 1e+19, 1e+20, 1e+21], "seebeck_coefficient_microvolt_per_K": {"300 K": [-443, -252, -96, -29], "600 K": [-541, -344, -162, -52], "900 K": [-598, -400, -211, -73]}, "seebeck_coefficient_with_scattering_by_density_of_states_microvolt_per_K": {"300 K": [-373, -186, -54, -1], "600 K": [-474, -280, -110, 2], "900 K": [-532, -335, -150, -7]}, "seebeck_coefficient_by_axis_microvolt_per_K": {"a": {"300 K": [-442, -251, -100, -26], "600 K": [-543, -347, -165, -46], "900 K": [-599, -401, -211, -65]}, "b": {"300 K": [-429, -236, -62, 1], "600 K": [-499, -301, -109, -9], "900 K": [-541, -343, -149, -33]}, "c": {"300 K": [-456, -266, -108, -35], "600 K": [-559, -362, -178, -62], "900 K": [-617, -420, -230, -86]}}, "conductivity_over_relaxation_time_1e18_per_ohm_m_s": {"300 K": [0.056, 0.56, 5.1, 32], "600 K": [0.05, 0.5, 4.7, 31], "900 K": [0.045, 0.44, 4.2, 29]}, "conductivity_over_relaxation_time_by_axis_1e18_per_ohm_m_s": {"a": {"300 K": [0.082, 0.82, 7.6, 48], "600 K": [0.075, 0.74, 7.0, 46], "900 K": [0.067, 0.67, 6.3, 42]}, "b": {"300 K": [0.036, 0.35, 2.7, 4.4], "600 K": [0.026, 0.25, 1.9, 4.2], "900 K": [0.018, 0.18, 1.4, 4.1]}, "c": {"300 K": [0.049, 0.5, 5.2, 44], "600 K": [0.05, 0.5, 5.0, 43], "900 K": [0.049, 0.49, 4.8, 40]}}, "fermi_level_above_the_conduction_band_bottom_eV": {"300 K": [-0.06, 0.0, 0.11, 0.4], "600 K": [-0.19, -0.07, 0.08, 0.38], "900 K": [-0.34, -0.16, 0.04, 0.36]}, "conductivity_mass_in_electron_masses": {"300 K": [0.51, 0.51, 0.55, 0.87], "600 K": [0.56, 0.56, 0.6, 0.91], "900 K": [0.63, 0.64, 0.67, 0.98]}, "seebeck_mass_in_electron_masses": {"300 K": [0.68, 0.69, 0.74, 0.96], "600 K": [0.72, 0.72, 0.74, 0.87], "900 K": [0.75, 0.75, 0.76, 0.84]}, "highest_power_factor_over_relaxation_time_1e10_W_per_m_K2_s": {"300 K": 5.1, "600 K": 12, "900 K": 21}, "doping_at_that_power_factor_per_cm3": {"300 K": 6e+19, "600 K": 1e+20, "900 K": 2e+20}, "seebeck_coefficient_at_that_power_factor_microvolt_per_K": {"300 K": -129, "600 K": -149, "900 K": -151}, "gap_of_these_bands_eV": 2.6}, "ground_state": {"method": "r²SCAN+rVV10", "program": "dft", "energy_above_hull_meV_per_atom": 10, "magnetic_order": "none"}, "notes_on_the_results": {"notes": ["The bands are r²SCAN's, corrected by a fit to HSE06's own levels at 34 k-points. Near the edges the fit misses a point that is left out of it by about 2 meV, on average.", "The bands have a gap of 2.60 eV, against a gap of 2.10 eV in r²SCAN with spin–orbit coupling.", "Within 0.3 eV of their bottom, the conduction bands have minima at the zone-boundary point k = (0, 1, 0) (one valley), at Γ (one valley, 0.04 eV higher) and at a point near k = (0, 0.4, 0) (2 valleys, 0.29 eV higher). Here k is in the reciprocal axes of the conventional cell. Valleys with a barrier of under 15 meV between them count as one. Where two bands cross, the interpolation can make the crossing look like a valley.", "The sums count the calculated bands' states within 1.2 eV of the band edges, with BoltzTraP2's limit on the Fermi function's argument (fd._FD_XMAX) set to 60. For the second set, our script finds the mean squared velocity at each energy in bins of 0.005 meV, on up to eight randomly shifted k-meshes.", "BoltzTraP2 interpolated the bands from 216 k-points that symmetry leaves distinct, and misses further points near the edges by about 1 meV. The crystal's lattice planes lie up to 9.8 Å apart, so each k-point near a band edge was put on a line of 12 across the zone, at right angles to those planes. As a check, the sums were repeated with lines of half as many, and with a Fourier series that is smoother from one line to the next, each time with other random shifts. That changes the given tables of Seebeck coefficients and conductivities by 2% or less, with a coefficient's size taken as at least 86 μV/K and at most 500."]}, "run_times": {"this_property": ["r²SCAN single point, 2 runs (18 atoms): 21 s (72 k-points) and 22 s (24 k-points) on 4 vCPUs (AMD EPYC).", "r²SCAN single point with band energies (18 atoms, 24 k-points, bands at 49 k-points): 18 s on 16 vCPUs (AMD EPYC).", "r²SCAN single point with band energies (18 atoms, 24 k-points, bands at 8 k-points): 21 s on 4 vCPUs (AMD EPYC).", "r²SCAN+SOC single point with band energies, 5 runs (18 atoms, 24 k-points): from 27 s (bands at 18 k-points) to 55 s (bands at 59 k-points) on 16 vCPUs (Intel Xeon), summing to 3.0 min.", "Gaussian-process model of a hybrid's correction to the bands, 3 runs: 1 to 2 s each on 4 vCPUs (AMD EPYC), summing to 4 s.", "HSE06+SOC single point with band energies, 2 runs (18 atoms, 6 k-points, light settings): 2.0 min (bands at 12 k-points) and 3.4 min (bands at 18 k-points) on 32 vCPUs.", "r²SCAN+SOC single point with band energies, 2 runs (18 atoms, 24 k-points, bands at 68 k-points): 4.8 to 5.8 min each on 16 vCPUs (Intel Xeon).", "BoltzTraP2, band interpolation and Boltzmann transport, 3 runs (18 atoms, 14 bands): from 8 s to 18 s (both of those: 216 irreducible k-points) on 4 vCPUs (Intel Xeon), summing to 44 s.", "BoltzTraP2, band interpolation and search for valleys (18 atoms, 14 bands, 86 irreducible k-points): 4 s on 4 vCPUs (Intel Xeon).", "Together these used 6.7 vCPU-hours."]}}